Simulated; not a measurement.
{"formula": "Na2Pa2HfSe6", "space_group": "C2/m", "property": "magnetic ground state among collinear orders", "method": {"name": "r²SCAN+rVV10", "program": "dft", "known_error": "On compounds of Ce, Yb and the actinides in our tests, it told rightly whether a magnet has a net moment or is an antiferromagnet in 29 of 41, and gave moments to 30 of 43 that have no magnetic order. Its competing phases and elements may have used any of our builds. Put on one zero, their energies agreed within 0.13 meV per atom in nine of ten, but about one magnetic run in fifty ended in another state."}, "notes": ["The moments are spins alone, and a site's is that within a sphere whose radius is about 0.4 of its atom's shortest bond.", "The values with spin–orbit coupling rest on a further run, with no atom moved and the spins started along c. All the others leave it out.", "Few compounds of Pa have been made, so a missing competing phase is likelier than usual.", "A partly filled 5f shell has several states in r²SCAN, and a calculation can end in one that is up to 0.1 eV per atom above the lowest, with another gap and another ranking of the magnetic orders.", "The moments on protactinium are the spins alone, without the orbital moment, which opposes the spin and is usually as large or larger. The real moments on protactinium, and their order, may be quite different, or they may vanish.", "r²SCAN puts the filled 5f levels of protactinium too high and the empty ones too low, which can close a gap.", "r²SCAN+rVV10 can give a metal moments that are too large, or that the real one lacks, and can choose the wrong order."], "caution": "Some of these results are doubtful; see the notes after them.", "structure": {"cell": {"a": 6.962, "b": 11.768, "c": 7.408, "beta": 107.71}, "sites": [["Na", "4g", 0, 0.1736, 0], ["Pa", "4h", 0, 0.3402, 0.5], ["Hf", "2c", 0, 0, 0.5], ["Se", "4i", 0.2301, 0, 0.2598], ["Se", "8j", 0.2348, 0.1595, 0.7304]], "relaxed_in": "r²SCAN+rVV10", "starting_structure": "a calculated one from the Alexandria database"}, "values": {"magnetic_order": "antiferromagnetic", "kind_of_order_is_decided_in_this_method": false, "net_moment_μB_per_formula_unit": 0.0, "site_moments_μB": {"Pa": [1.14, -1.14], "Hf": [0.35, -0.35]}, "with_spin_orbit": {"sizes_of_spin_moments_μB": {"Pa": 1.04, "Hf": 0.36}}, "without_it_on_the_same_k_points": {"sizes_of_spin_moments_μB": {"Pa": 1.14, "Hf": 0.35}}, "list_of_orders": [{"order": "the ground state's order (spins opposed in none of the Pa–Pa pairs at 3.76 Å, none of the Hf–Pa pairs at 4.00 Å, all at 7.41 Å and all of the Pa–Pa pairs at 7.41 Å)", "energy_meV_per_magnetic_atom": -3.8}, {"order": "parallel spins", "energy_meV_per_magnetic_atom": 0}, {"order": "spins opposed in none of the Pa–Pa pairs at 3.76 Å, all of the Hf–Pa pairs at 4.00 Å, all at 7.41 Å and all of the Pa–Pa pairs at 7.41 Å (0.2 μB on Hf)", "energy_meV_per_magnetic_atom": 42}, {"order": "spins opposed in all of the Pa–Pa pairs at 3.76 Å, none of the Hf–Pa pairs at 4.00 Å, half at 7.41 Å and none of the Pa–Pa pairs at 7.41 Å (0.2 μB on Hf)", "energy_meV_per_magnetic_atom": 82}]}, "ground_state": {"method": "r²SCAN+rVV10", "program": "dft", "energy_above_hull_meV_per_atom": 72}, "notes_on_the_results": {"notes": ["By their coarse meshes of k-points, the list's energies can be several meV off.", "The magnetic order is undecided, since the lowest states are too close to rank with confidence. One of them has a net moment of 4.0 μB per formula unit, and the values are for another. Spins are parallel out to 6.96 Å, and opposed in all of the Hf–Pa pairs at 7.41 Å and in all of the Hf–Hf pairs at 7.41 Å. The spins form alternating (001) layers, 7.1 Å apart.", "This is the lowest state found from 15 collinear starts. The list's distances and energies, per Pa or Hf atom, are from rougher runs with fewer k-points, on the structure relaxed from parallel spins. With the full k-points, and relaxed only where that promised a gain, this state lies 3.9 meV per Pa or Hf atom below parallel spins. Relaxing this order promised next to no gain, so its structure is the one to which the parallel start relaxed. The list leaves out further states, from +44 up."]}}